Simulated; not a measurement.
{"formula": "Sr6PS2Br3", "space_group": "C2/m", "property": "plasma frequency and Fermi velocity", "method": {"name": "r²SCAN+rVV10", "program": "The DFT code and BoltzTraP2 26.3.1", "known_error": "In our tests on 28 metals, its plasma frequencies missed the measured ones by 13% in the median and were mostly too high, most of all in the magnets Fe and FeSn, at 1.7 and 2.6 times the measured."}, "notes": ["BoltzTraP2 interpolated the bands from 464 irreducible k-points. The sums over the Fermi surface are at 300 K, without spin–orbit coupling. The plasma frequency is Drude's, unscreened. All electrons are taken to have one mean free path λ, which isn't calculated. Correlations that make electrons heavier are left out."], "values": {"plasma_frequency_eV": 3.37, "rms_fermi_velocity_1e5_m_per_s": 6.11, "resistivity_times_mean_free_path_1e-16_ohm_m2": 27.4, "lowest_plasma_frequency_eV": 3.17, "highest_plasma_frequency_eV": 3.5, "resistivity_times_mean_free_path_along_best_axis_1e-16_ohm_m2": 26.0, "resistivity_times_mean_free_path_along_worst_axis_1e-16_ohm_m2": 29.6}, "structure": {"cell": {"a": 7.503, "b": 13.002, "c": 7.591, "beta": 109.22}, "sites": [["Sr", "4i", 0.2578, 0, 0.7796], ["Sr", "8j", 0.2387, 0.1656, 0.2193], ["P", "2a", 0, 0, 0], ["S", "4g", 0, 0.3335, 0], ["Br", "2d", 0, 0.5, 0.5], ["Br", "4h", 0, 0.1681, 0.5]], "relaxed_in": "r²SCAN+rVV10", "starting_structure": "a calculated one from the Alexandria database"}, "ground_state": {"method": "r²SCAN+rVV10", "program": "dft", "energy_above_hull_meV_per_atom": 51, "magnetic_order": "none"}, "notes_on_the_results": {"notes": ["The plasma frequency is 3.50 eV at 12° from a, 3.42 along b and 3.17 at 12° from the normal to the ab plane, with a root mean square of 3.37. On their own k-mesh, these sums have 0.34 states per eV and atom at the Fermi level.", "The resistivity times λ is 26.0 × 10⁻¹⁶ Ω m² at 11° from a, 26.8 along b and 29.6 at 11° from the normal to the ab plane, with a harmonic mean of 27.4."]}, "run_times": {"this_property": ["r²SCAN+rVV10 single point with band energies, 5 runs (12 atoms, 135 k-points): from 7 s (bands at 183 k-points) to 40 s (bands at 320 k-points) on 16 vCPUs, summing to 87 s.", "BoltzTraP2, band interpolation and Boltzmann transport, 3 runs (12 atoms): from 3 s (5 bands, 68 irreducible k-points) to 3 s (4 bands, 464 irreducible k-points) on 4 vCPUs (AMD EPYC), summing to 9 s.", "Together these used 24 vCPU-minutes."]}}